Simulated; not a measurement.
{"formula": "Co2SiO4", "space_group": "Pnma", "property": "formation and cohesive energy", "units": {"formation energy": "eV per atom", "cohesive energy": "eV per atom"}, "notes": ["The measured volume is a single paper's, mostly at room temperature, and other papers' can differ from it by 1 or 2%.", "These energies are for 0 K, without zero-point motion, and without spin–orbit coupling unless their method names it.", "The starting structure is a measured one from the Crystallography Open Database, with 28 atoms in the primitive cell.", "The ground states with a U are in r²SCAN+U (U = 2.3 eV on Co) and PBE+U (U = 3.32 eV on Co).", "Each ground state has the lowest of a few collinear magnetic orders, which needn't be the real crystal's.", "A method without structure_from relaxed the crystal itself. Its time sums all of its runs on this crystal, with any search of magnetic orders. A method with structure_from starts from that ground state, whose runs its time leaves out, and so does one with relaxed_again_from, which then relaxes the crystal by its own method. Runs on elements and free atoms, which many crystals share, are mostly left out too. Machines differ, so like runs' times can differ severalfold. K-points are counted before symmetry."], "notes_on_several_methods": [{"methods": ["LDA", "PBEsol", "optB86b-vdW", "rev-vdW-DF2", "vdW-DF-cx", "vdW-DF3-opt2"], "note": "The ground state's runs didn't search the filling of the open d or f shell, so a state of lower energy, perhaps with a gap, may have been missed."}], "caution": "Some of these results are doubtful; see the notes after them.", "calculated": {"the local density approximation": [{"method": "LDA", "program": "our DFT code", "notes": ["Its PAW files were made for PBE, and in tests two programs' LDA formation energies typically differed by 0.01 eV per atom, and by 0.02 in oxides."], "values": {"formation energy": -1.717}, "volume_above_measured_percent": -9.6, "magnetic_order": "antiferromagnetic", "vCPU_hours": 16, "longest_run": "Our DFT code, LDA relaxation (28 atoms, 144 k-points, spin-polarised, 10 steps): 9.9 min on 16 vCPUs (Intel Xeon)"}], "GGAs": [{"method": "BLYP", "program": "our DFT code", "values": {"formation energy": -1.623}, "volume_above_measured_percent": 4.9, "magnetic_order": "antiferromagnetic", "vCPU_hours": 26, "longest_run": "Our DFT code, BLYP single point (28 atoms, 72 k-points, spin-polarised, light settings): 7.3 min on 16 vCPUs (Intel Xeon)"}, {"method": "PBE", "program": "our DFT code", "values": {"formation energy": -1.501}, "volume_above_measured_percent": 0.3, "magnetic_order": "antiferromagnetic", "vCPU_hours": 25, "longest_run": "Our DFT code, PBE relaxation (28 atoms, 72 k-points, spin-polarised, 10 steps): 15 min on 16 vCPUs (AMD EPYC)"}, {"method": "PBEsol", "program": "our DFT code", "values": {"formation energy": -1.526}, "volume_above_measured_percent": -5.5, "magnetic_order": "antiferromagnetic", "vCPU_hours": 21, "longest_run": "Our DFT code, PBEsol relaxation (28 atoms, 144 k-points, spin-polarised, 11 steps): 7.8 min on 16 vCPUs (AMD EPYC)"}, {"method": "revPBE", "program": "our DFT code", "values": {"formation energy": -1.393}, "volume_above_measured_percent": 4.0, "magnetic_order": "antiferromagnetic", "vCPU_hours": 14, "longest_run": "Our DFT code, revPBE relaxation (56 atoms, 32 k-points, spin-polarised, 8 steps): 6.7 min on 16 vCPUs (AMD EPYC)"}, {"method": "RPBE", "program": "our DFT code", "values": {"formation energy": -1.394}, "volume_above_measured_percent": 5.0, "magnetic_order": "antiferromagnetic", "vCPU_hours": 99, "longest_run": "Our DFT code, RPBE relaxation (56 atoms, 72 k-points, spin-polarised, 7 steps): 69 min on 32 vCPUs (Intel Xeon)"}], "GGAs with dispersion forces": [{"method": "BEEF-vdW", "program": "VASP 6.6.1", "values": {"formation energy": -1.569}, "volume_above_measured_percent": 3.4, "magnetic_order": "ferrimagnetic"}, {"method": "optB86b-vdW", "program": "VASP 6.6.1", "values": {"formation energy": -1.625}, "volume_above_measured_percent": -2.8, "magnetic_order": "antiferromagnetic"}, {"method": "optB88-vdW", "program": "VASP 6.6.1", "values": {"formation energy": -1.713}, "volume_above_measured_percent": -1.1, "magnetic_order": "antiferromagnetic"}, {"method": "PBE+D3", "program": "our DFT code", "caution": "Some of these results are doubtful; see the notes after them.", "values": {"formation energy": -1.543}, "volume_above_measured_percent": -1.5, "magnetic_order": "antiferromagnetic", "vCPU_hours": 16, "longest_run": "Our DFT code, PBE+D3 relaxation (28 atoms, 144 k-points, spin-polarised, 12 steps): 16 min on 16 vCPUs (Intel Xeon)"}, {"method": "rev-vdW-DF2", "program": "VASP 6.6.1", "values": {"formation energy": -1.616}, "volume_above_measured_percent": -2.6, "magnetic_order": "antiferromagnetic"}, {"method": "revPBE+D3", "program": "our DFT code", "caution": "Some of these results are doubtful; see the notes after them.", "values": {"formation energy": -1.475}, "volume_above_measured_percent": -0.9, "magnetic_order": "antiferromagnetic, undecided", "vCPU_hours": 25, "longest_run": "Our DFT code, revPBE+D3 relaxation (28 atoms, 64 k-points, spin-polarised, 11 steps): 9.2 min on 16 vCPUs (Intel Xeon)"}, {"method": "rVV10", "program": "VASP 6.6.1", "values": {"formation energy": -1.676}, "volume_above_measured_percent": 1.8, "magnetic_order": "antiferromagnetic"}, {"method": "vdW-DF-cx", "program": "VASP 6.6.1", "values": {"formation energy": -1.564}, "volume_above_measured_percent": -4.3, "magnetic_order": "antiferromagnetic"}, {"method": "vdW-DF2", "program": "VASP 6.6.1", "values": {"formation energy": -1.807}, "volume_above_measured_percent": 7.2, "magnetic_order": "antiferromagnetic"}, {"method": "vdW-DF3-opt2", "program": "VASP 6.6.1", "values": {"formation energy": -1.644}, "volume_above_measured_percent": -3.3, "magnetic_order": "antiferromagnetic"}], "meta-GGAs": [{"method": "LAK", "program": "VASP 6.6.1", "values": {"formation energy": -2.043}, "volume_above_measured_percent": 1.8, "magnetic_order": "antiferromagnetic"}, {"method": "MS2", "program": "VASP 6.6.1", "values": {"formation energy": -1.795}, "volume_above_measured_percent": -0.8, "magnetic_order": "ferrimagnetic", "notes_on_the_results": {"notes": ["Its formation energy is from ferromagnetic fcc Co (space group Fm-3m, not its usual form), Si (space group Fd-3m) and O₂ molecules."]}}, {"method": "r²SCAN", "program": "our DFT code", "values": {"formation energy": -1.921, "cohesive energy": 5.56}, "volume_above_measured_percent": -1.0, "magnetic_order": "ferrimagnetic", "vCPU_hours": 57, "longest_run": "Our DFT code, r²SCAN relaxation (28 atoms, 128 k-points, spin-polarised, 7 steps): 17 min on 16 vCPUs (AMD EPYC)", "notes_on_the_results": {"notes": ["Its formation energy is from ferromagnetic fcc Co (space group Fm-3m, lower in r²SCAN than its usual form), Si (space group Fd-3m) and O₂ molecules."]}}, {"method": "r²SCAN", "program": "VASP 6.6.1", "values": {"formation energy": -1.93, "cohesive energy": 5.54}, "volume_above_measured_percent": -1.1, "magnetic_order": "ferrimagnetic", "notes_on_the_results": {"notes": ["Its formation energy is from ferromagnetic fcc Co (space group Fm-3m, lower in r²SCAN than its usual form), Si (space group Fd-3m) and O₂ molecules."]}}, {"method": "r²SCAN+D3", "program": "our DFT code", "caution": "Some of these results are doubtful; see the notes after them.", "values": {"formation energy": -1.943}, "volume_above_measured_percent": -1.5, "magnetic_order": "ferrimagnetic, undecided", "vCPU_hours": 49, "longest_run": "Our DFT code, r²SCAN+D3 relaxation (28 atoms, 64 k-points, spin-polarised, 14 steps): 18 min on 16 vCPUs (AMD EPYC)"}, {"method": "r²SCAN+D4", "program": "our DFT code", "values": {"formation energy": -1.954}, "volume_above_measured_percent": -1.9, "magnetic_order": "ferrimagnetic", "vCPU_hours": 81, "longest_run": "Our DFT code, r²SCAN+D4 relaxation (56 atoms, 80 k-points, spin-polarised, 8 steps): 38 min on 32 vCPUs (Intel Xeon)"}, {"method": "r²SCAN+rVV10", "program": "our DFT code", "values": {"formation energy": -1.958, "cohesive energy": 5.7}, "volume_above_measured_percent": -2.1, "magnetic_order": "antiferromagnetic", "vCPU_hours": 123, "longest_run": "Our DFT code, r²SCAN+rVV10 relaxation (56 atoms, 64 k-points, spin-polarised, 2 steps): 25 min on 32 vCPUs (Intel Xeon)", "notes_on_the_results": {"notes": ["Its formation energy is from ferromagnetic fcc Co (space group Fm-3m, lower in r²SCAN+rVV10 than its usual form), Si (space group Fd-3m) and O₂ molecules."]}}], "functionals with a Hubbard U": [{"method": "PBE+U", "program": "our DFT code", "is_fitted_to_such_measurements": true, "notes": ["The reference energies of O₂, F₂, Cl₂ and each metal with a U, and most values of U, were fitted to measured formation enthalpies, which may have included this crystal's."], "values": {"formation energy": -2.042}, "volume_above_measured_percent": 4.0, "magnetic_order": "antiferromagnetic", "vCPU_hours": 5.3, "longest_run": "Our DFT code, PBE+U search for the lowest filling of the orbitals (28 atoms, 8 k-points, spin-polarised, light settings): 7.3 min on 4 vCPUs (Intel Xeon)"}, {"method": "r²SCAN+U", "program": "our DFT code", "is_fitted_to_such_measurements": true, "notes": ["The reference energies of O₂, F₂, Cl₂ and each metal with a U, and most values of U, were fitted to measured formation enthalpies, which may have included this crystal's."], "values": {"formation energy": -2.074}, "volume_above_measured_percent": 0.2, "magnetic_order": "antiferromagnetic", "vCPU_hours": 15, "longest_run": "Our DFT code, r²SCAN+U search for the lowest filling of the orbitals (28 atoms, 8 k-points, spin-polarised, light settings): 13 min on 4 vCPUs (Intel Xeon)"}], "hybrid functionals": [{"method": "B3LYP", "program": "our DFT code", "values": {"formation energy": -2.153}, "volume_above_measured_percent": 2.8, "magnetic_order": "ferrimagnetic", "vCPU_hours": 15, "longest_run": "Our DFT code, B3LYP single point (28 atoms, 16 k-points, spin-polarised): 7.2 min on 16 vCPUs (AMD EPYC)"}, {"method": "HSE06", "program": "our DFT code", "values": {"formation energy": -2.123}, "volume_above_measured_percent": 0.1, "magnetic_order": "ferrimagnetic", "vCPU_hours": 114, "longest_run": "Our DFT code, HSE06 relaxation (28 atoms, 16 k-points, spin-polarised, 9 steps): 81 min on 16 vCPUs (AMD EPYC)"}, {"method": "HSEsol", "program": "our DFT code", "values": {"formation energy": -2.142}, "volume_above_measured_percent": -3.1, "magnetic_order": "ferrimagnetic", "vCPU_hours": 46, "longest_run": "Our DFT code, HSEsol relaxation (28 atoms, 16 k-points, spin-polarised, 5 steps): 56 min on 16 vCPUs (Intel Xeon)"}, {"method": "PBE0", "program": "our DFT code", "values": {"formation energy": -2.135}, "volume_above_measured_percent": 0.0, "magnetic_order": "ferrimagnetic", "vCPU_hours": 17, "longest_run": "Our DFT code, PBE0 single point (28 atoms, 16 k-points, spin-polarised): 9.2 min on 16 vCPUs (AMD EPYC)"}, {"method": "r²SCAN0", "program": "our DFT code", "values": {"formation energy": -2.406}, "volume_above_measured_percent": -1.5, "magnetic_order": "ferrimagnetic", "vCPU_hours": 17, "longest_run": "Our DFT code, r²SCAN0 single point (28 atoms, 16 k-points, spin-polarised): 8.0 min on 16 vCPUs (AMD EPYC)", "notes_on_the_results": {"notes": ["Its formation energy is from hcp Co (space group P6_3/mmc, antiferromagnetic in the lowest state that our search found in r²SCAN0, unlike the real metal), Si (space group Fd-3m) and O₂ molecules."]}}, {"method": "r²SCANh", "program": "our DFT code", "values": {"formation energy": -2.126}, "volume_above_measured_percent": -1.2, "magnetic_order": "ferrimagnetic", "vCPU_hours": 17, "longest_run": "Our DFT code, r²SCANh single point (28 atoms, 16 k-points, spin-polarised): 17 min on 16 vCPUs (Intel Xeon)"}]}, "without_a_value": [{"methods": ["AM05 in VASP"], "why": "It ran, and gave no value of this that we count. Its report says: Elemental O couldn't be calculated in AM05, so there is no formation energy."}, {"methods": ["SCAN in VASP"], "why": "Our set-up doesn't run it."}, {"methods": ["OFR2 in VASP"], "why": "Our set-up doesn't run it."}], "notes_on_the_results": {"notes_on_several_methods": [{"methods": ["PBE+D3", "revPBE+D3", "r²SCAN+D3", "HSE06+D3"], "note": "D3's coefficients change steeply with this crystal's size, which may have given it a false cell, energy, modulus or magnetic order."}]}}